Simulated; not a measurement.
{"formula": "LaVO4", "space_group": "I4_1/a", "property": "electric field gradients and quadrupole couplings", "method": {"name": "r²SCAN", "program": "dft", "known_error": "In our tests on 74 crystals, 83 quadrupole couplings of various elements lay typically 10% from the measured ones, and within 25% four times in five, though small ones can be far off."}, "notes": ["The gradients are for atoms at rest. Vzz is the tensor's principal value of largest size. A coupling is the size of eQVzz/h, for the isotope's tabulated quadrupole moment Q (Stone, IAEA, INDC(NDS)-0833, 2021).", "The remaining notes are on the crystal's structure and ground state.", "In our tests on thirteen oxides of pentavalent V, the gap in r²SCAN was from 13% narrower than the measured one to 30% wider, and more often wider."], "caution": "The crystal's structure or ground state is in some doubt; see the notes after the results.", "values": {"sites": {"La": {"Vzz_1e21_V_per_m2": -8.13, "asymmetry": 0.0, "isotope": "139La", "quadrupole_coupling_size_MHz": 40.5, "highest_NQR_line_MHz": 8.67}, "V": {"Vzz_1e21_V_per_m2": 3.54, "asymmetry": 0.0, "Vzz_axis": "along c", "isotope": "51V", "quadrupole_coupling_size_MHz": 4.45, "highest_NQR_line_MHz": 0.954}, "O": {"Vzz_1e21_V_per_m2": 2.67, "asymmetry": 0.48, "isotope": "17O", "quadrupole_coupling_size_MHz": 1.65, "highest_NQR_line_MHz": 0.476}}}, "structure": {"origin_choice": 2, "cell": {"a": 5.199, "c": 11.951}, "sites": [["La", "4a", 0, 0.25, 0.125], ["V", "4b", 0, 0.25, 0.625], ["O", "16f", 0.1269, 0.0022, 0.7025]], "relaxed_in": "r²SCAN", "starting_structure": "a calculated one from the Alexandria database"}, "ground_state": {"method": "r²SCAN", "program": "dft", "energy_above_hull_meV_per_atom": 18, "magnetic_order": "none"}, "notes_on_the_results": {"notes": ["By Löwdin's projections, V's d orbitals hold 3.25 electrons, and dxy + dx²−y² − (dxz + dyz)/2 − dz² is +0.05, with z along the axis of Vzz. These counts move charge from anions to cations, so they compare only between sites with like neighbours, and to about 0.03 electron. A positive imbalance makes Vzz more positive, but uneven p orbitals, which aren't counted, often outweigh it.", "The remaining notes are on the crystal's structure and ground state.", "The crystal lies 18 meV per atom above another structure of this formula, one from the Materials Project in space group I4_1/amd.", "Another structure of this formula, a measured one (COD 2300278) in space group P2_1/c, lies 8 meV per atom below the crystal."]}, "run_times": {"this_property": ["r²SCAN single point with electric field gradients (12 atoms, 245 k-points): 9 s on 4 vCPUs (AMD EPYC).", "r²SCAN single point (12 atoms, 245 k-points): 13 s on 4 vCPUs (AMD EPYC).", "Together these used 88 vCPU-seconds."]}}